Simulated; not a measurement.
{"formula": "La2Cu3Zn5", "space_group": "Ibam", "property": "optical response and colour of a metal", "method": {"name": "r²SCAN", "program": "dft", "known_error": "In our tests on 21 metals, its reflectance near 633 nm missed the measured one by 4 percentage points in the median, but by 19 to 28 in copper, TiN and AuAl₂, and in an earlier test by 38 in VN."}, "notes": ["The spectrum is that of independent particles, without local fields or spin–orbit coupling. The free electrons' damping isn't calculated, but taken as 0.1 eV. The transitions between bands are smeared by 0.1 eV, and their lifetimes, which would smooth peaks and dips, are left out.", "A reflectance is a flat surface's at normal incidence, and the colour is that of its mirror reflection in daylight. They and ε are means over polarisations. The film is free-standing and has that mean ε, and the sunlight is AM1.5G. The sphere is far smaller than the wavelength, and a value for a range is a mean over photon energy.", "r²SCAN puts the filled d bands of Cu too high, so any transitions from them begin too low, in a true metal by some tenths of an eV. r²SCAN misplaces the f levels of La, so the transitions from or to them are unreliable.", "The lowest plasmon is taken as the first energy at which ε₁ rises through zero with an ε₂ under 2, or under 5 if that zero is sharp. The strongest peak of energy loss can lie far higher. Over 8 eV ε₁ often grazes zero, so the plasmon can be many eV wide, and another zero could have counted. Its energy hasn't been tested against measurement."], "structure": {"cell": {"a": 10.354, "b": 12.674, "c": 5.549}, "sites": [["La", "8j", 0.2163, 0.3612, 0], ["Cu", "4a", 0, 0, 0.25], ["Cu", "8j", 0.0981, 0.6454, 0], ["Zn", "4b", 0.5, 0, 0.25], ["Zn", "8g", 0, 0.2049, 0.25], ["Zn", "8j", 0.1636, 0.0925, 0]], "relaxed_in": "r²SCAN", "starting_structure": "a calculated one from the Alexandria database"}, "values": {"unscreened_plasma_energy_of_free_electrons_eV": 3.06, "least_unscreened_plasma_energy_over_polarisations_eV": 2.43, "polarisation_of_plasmon_and_onset": "along c", "lowest_plasmon_eV": 12.58, "interband_onset_eV": null, "reflectance_percent": {"450 nm": 56, "550 nm": 59, "633 nm": 65, "650 nm": 66}, "permittivity_at_633_nm": {"ε1": -10, "ε2": 16}, "interband_ε2": {"0.5 eV": 111, "0.75 eV": 74, "1 eV": 45, "1.25 eV": 35, "1.5 eV": 26, "2 eV": 15, "3 eV": 9.0, "5 eV": 6.1}, "plasmonic_quality_−ε1/ε2_at_633_nm": 0.65, "colour_CIELAB": {"L*": 82, "a*": 3, "b*": 3, "C*": 4}, "sunlight_absorbed_by_an_opaque_piece_percent": 34, "daylight_through_a_10_nm_film_percent": 29, "width_of_hyperbolic_range_eV": 0.0, "absorption_of_a_small_sphere_in_water_um2_per_um3": {"400 to 700 nm": 21, "700 to 1350 nm": 4.2}, "mean_interband_ε2_from_800_to_2500_nm": 54}, "ground_state": {"method": "r²SCAN", "program": "dft", "energy_above_hull_meV_per_atom": 46, "magnetic_order": "none"}, "notes_on_the_results": {"notes": ["The free electrons' plasma energy is 3.06 eV (3.0 along a, 2.4 along b and 3.6 along c). The plasmon is given for light polarised along c, where the crystal conducts best. With the transitions between bands, the lowest plasmon lies at 12.58 eV, where that polarisation's ε₁ rises through zero and ε₂, with the free electrons' part, is 0.69.", "For light polarised along c, the ε₂ of the transitions between bands is already over 1 at 0.3 eV, the lowest energy that is looked at, so no onset is given. A clear window, in which it stays under 1 just above the plasmon, is looked for only where the plasmon lies under 5 eV.", "At 633 nm, by axis, ε is −10 + 14i along a, −6.5 + 16i along b and −14 + 18i along c. Depending on the polarisation, it reflects 66% along a, 59% along b and 70% along c, a contrast of 11 points.", "The absorption of a small sphere of it in water has no strong, clear peak between 0.5 and 5 eV, but rises to 85 μm² per μm³ by 5 eV. The sphere's plasmon needs ε₁ near −3.5 and a small ε₂.", "From 3.38 eV to 3.62 eV, ε₁ is negative for one polarisation and positive for another. But to count as hyperbolic it has to be larger in size than ε₂ in both, and no such range is 0.05 eV wide. Within that stretch it comes nearest at 3.56 eV, where ε is −0.40 + 8.1i along a, 0.09 + 8.5i along b and −3.5 + 7.8i along c."]}, "run_times": {"this_property": ["r²SCAN single point with independent-particle optics (20 atoms, 192 k-points, 96-point k-mesh for the optics, 295 bands, k·p interpolation between the k-points): 1.8 min on 16 vCPUs (Intel Xeon)."]}}